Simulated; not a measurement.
{"formula": "Rb2LiGaF6", "space_group": "R-3m", "property": "lattice thermal conductivity", "of": {"temperature_K": 300}, "method": {"name": "the phonons' Boltzmann equation with three-phonon, four-phonon and isotope scattering, and wave-like tunnelling between branches, on forces from r²SCAN", "program": "The DFT code, phono3py 4.13 and FourPhonon 1.3, with our own scripts for the force constants", "known_error": "In our tests near 300 K, some in PBEsol, crystals that were too anharmonic for this method or had imaginary modes came out at 0.3 to 4 times the measured value."}, "notes": ["An element's sites are numbered in the order in which the structure lists them.", "Wavevectors q are in the reciprocal axes of the conventional cell.", "The remaining notes are on the crystal's structure and ground state.", "The gap of a halide in r²SCAN is typically 25 to 35% too narrow, by our tests."], "caution": "Some of these results are doubtful; see the notes after them.", "structure": {"cell": {"a": 5.839, "c": 28.397}, "sites": [["Rb", "6c", 0, 0, 0.1275], ["Rb", "6c", 0, 0, 0.2833], ["Li", "6c", 0, 0, 0.4039], ["Ga", "3a", 0, 0, 0], ["Ga", "3b", 0, 0, 0.5], ["F", "18h", 0.1481, 0.8519, 0.4593], ["F", "18h", 0.1559, 0.8441, 0.0381]], "relaxed_in": "r²SCAN", "starting_structure": "a measured one from the Crystallography Open Database"}, "values": {"conductivity_W_per_m_K": null}, "ground_state": {"method": "r²SCAN", "program": "dft", "energy_above_hull_meV_per_atom": 0, "magnetic_order": "none"}, "notes_on_the_results": {"notes": ["The conductivity isn't settled, since at 300 K the calculated widths of its phonons are on average 8.7% of their frequencies, and we trust this perturbation theory only up to 8%. Without four-phonon scattering, whose calculated rates are unsure once they are so high, the mean width would be 4.9%. The fitted force constants give no imaginary phonon.", "The solution itself came to 1.26 W/(m K), as a mean over directions. That and the figures below may be far off, and count as no values. In our tests, crystals that were too anharmonic mostly came out at 0.4 to 0.9 times their measured conductivities, but CuI at 4 times. The force constants were fitted to the forces in 70 randomly displaced supercells, with Born charges found by perturbation theory with r²SCAN.", "By direction, the solution came to 1.31 W/(m K) in the plane of a and b, and 1.17 along c.", "The heat capacity is 2.59 MJ/(m³ K). In displacements as large as classical thermal motion's, the cubic forces are 23% of the harmonic ones. The strongest bonds set that figure, which says little of a loosely held atom. Over all the modes, most of which carry little heat, the phonons' widths are on average 8.7% of their frequencies, and would be 4.9% without four-phonon scattering. Four-phonon collisions make 19% of the scattering of those that carry the heat.", "Half of the heat is carried by phonons below 44 cm⁻¹, and nine tenths below 111, in a spectrum that reaches 554. Half is carried by free paths of over 8.9 nm, in modes that hold 0.75% of the heat capacity. Half is carried by phonons that are faster than 2.2 km/s, and half by those that live longer than 4.0 ps. These medians follow whichever modes still carry the heat, so more scattering can raise them.", "By frequency, in steps of 50 cm⁻¹ from zero, the shares of the heat are 56, 32, 5, 0, 0 and 2%, with 4% above 300. By branch, counted from the lowest at each wavevector, the first 6 carry 21, 30, 24, 5, 5 and 1%, and the other 54 together 14%.", "These are the 8 modes with the largest shares of the heat on this mesh of 441 wavevectors, each with its number of equivalent wavevectors, its frequency, speed and lifetime, and their joint share: branch 3 at q = (1/7, 0, 0), ×6, 40 cm⁻¹, 4.0 km/s, 5.8 ps, 4.7%; branch 3 at q = (1/7, 0, 1/3), ×6, 43 cm⁻¹, 3.9 km/s, 6.0 ps, 4.0%; branch 3 at q = (0, 0, 1/3), ×2, 19 cm⁻¹, 4.7 km/s, 29 ps, 3.5%; branch 2 at q = (0, 1/7, 1/3), ×6, 26 cm⁻¹, 2.6 km/s, 10 ps, 3.1%; branch 2 at q = (1/7, 0, 0), ×6, 23 cm⁻¹, 2.4 km/s, 10 ps, 3.0%; branch 3 at q = (0, 1/7, 1/3), ×6, 42 cm⁻¹, 3.9 km/s, 4.4 ps, 2.9%; branch 2 at q = (1/7, 0, 1/3), ×6, 25 cm⁻¹, 2.5 km/s, 10.0 ps, 2.8%; branch 1 at q = (1/7, 0, 0), ×6, 21 cm⁻¹, 2.3 km/s, 9.5 ps, 2.5%. The modes nearest Γ also stand for the longer waves that the mesh misses, so their shares, and those of the lowest frequencies, depend on the mesh. The four-phonon rates are sampled at random, so the lifetime and share of a mode that is scattered mostly that way can be far off.", "It would be 19% higher without four-phonon scattering, the same with one isotope of each element, and the same by relaxation times. Tunnelling between modes gives 31% of it, or 0.39 W/(m K), which is left out of the shares of the heat above. Our own correction for the longest sound waves, which phono3py's mesh samples poorly, gives 8% of the conductivity. In grains of 100 nm, whose walls scatter every phonon, it is 1.15 W/(m K), or 91% as much. That includes 0.39 W/(m K) of tunnelling, which was calculated again with the walls' scattering added to the modes' widths. Of the heat in those grains, tunnelling aside, half is carried below 49 cm⁻¹ and nine tenths below 127, and the lowest three branches carry 72%. With tunnelling, the conductivity within such a grain is 1.20 W/(m K) along a, 1.20 along b and 1.04 along c. Tunnelling isn't calculated again for the mean values without four-phonon scattering and with one isotope of each element, but is held at 0.39 W/(m K).", "By the fitted force constants, the lowest optical mode at Γ is 59 cm⁻¹, moving the atoms mostly perpendicular to c, with 40% of its kinetic energy on Rb (22% on Rb1 and 18% on Rb2), 33% on F (17% on F1 and 16% on F2) and 25% on Ga (12% on Ga1 and 12% on Ga2); and the lowest mode of the waves that double the cell, at q = (0, 0, 3/2), is 37 cm⁻¹, moving the atoms mostly perpendicular to c, with 50% of its kinetic energy on Rb (44% on Rb1), 30% on F (29% on F1) and 20% on Ga (20% on Ga2). Under 40 cm⁻¹ the fit can be off by tens of cm⁻¹, and can hide a weak instability. A mode can be low because its atoms are heavy, so these shares needn't show which atom is held most loosely.", "At 300 K its phonons are strongly damped. Heat then also shifts their frequencies, which is left out, and can change the value by a third or more.", "A separate calculation of its harmonic spectrum, by frozen waves, found no imaginary mode at its own wavevectors."]}, "run_times": {"this_property": ["Drawing of randomly displaced supercells: 2 s on 4 vCPUs (AMD EPYC).", "r²SCAN single point, 67 runs: from 10 s (80 atoms, 2 k-points) to 73 s (100 atoms, 6 k-points) on 4 vCPUs, summing to 38 min.", "r²SCAN single point, 2 runs: 10 s (80 atoms, 6 k-points) and 12 s (100 atoms, 3 k-points) on 16 vCPUs (Intel Xeon 6975P-C).", "r²SCAN single point, 4 runs: from 14 s (80 atoms, 4 k-points) to 38 s (100 atoms, 6 k-points) on 4 vCPUs, summing to 1.9 min.", "r²SCAN single point (60 atoms, 9 k-points): 29 s on 16 vCPUs (Intel Xeon).", "r²SCAN DFPT permittivity and Born charges with their ground state (20 atoms, 32 k-points, further k-points of its own for the field's response): 17 s on 4 vCPUs (AMD EPYC 9R45).", "phono3py and FourPhonon, phonon Boltzmann transport with three-phonon scattering and randomly sampled four-phonon processes, after a fit of force constants to given forces (20 atoms, 441 three-phonon q-points): 7.3 min on 16 vCPUs (AMD EPYC).", "Together these used 4.8 vCPU-hours."]}}